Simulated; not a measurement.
{"formula": "K4OBrCl", "space_group": "Cmcm", "property": "band gap", "method": {"name": "HSE06, without phonons or spin–orbit coupling, but for the values that name the coupling", "program": "dft", "known_error": "In our tests on 150 semiconductors to which it gave 1 to 4 eV, HSE06 missed the measured gap by 0.3 eV on average, and was up to about 1 eV too narrow in ionic ones."}, "values": {"band_gap_eV": 2.2, "gap_type": "direct", "valence_top_at": "Γ", "conduction_bottom_at": "Γ", "least_direct_gap_eV": 2.2, "band_gap_with_spin_orbit_eV": 2.2}, "structure": {"cell": {"a": 7.157, "b": 16.079, "c": 7.164}, "sites": [["K", "4c", 0, 0.0893, 0.25], ["K", "4c", 0, 0.4044, 0.25], ["K", "8d", 0.25, 0.25, 0], ["O", "4c", 0, 0.2474, 0.25], ["Br", "4c", 0, 0.605, 0.25], ["Cl", "4c", 0, 0.8909, 0.25]], "relaxed_in": "r²SCAN+rVV10", "starting_structure": "a calculated one from the Alexandria database"}, "ground_state": {"method": "r²SCAN+rVV10", "program": "dft", "energy_above_hull_meV_per_atom": 20, "band_gap_eV": 1.28, "magnetic_order": "none"}, "notes_on_the_results": {"notes": ["Spin–orbit coupling doesn't change the gap in r²SCAN on this structure, and so is taken not to change HSE06's."]}, "run_times": {"this_property": ["HSE06 single point with band energies (14 atoms, 36 k-points, bands at 1 k-point): 13 s on 16 vCPUs (AMD EPYC).", "r²SCAN single point, 2 runs (14 atoms): 12 s (36 k-points) and 45 s (120 k-points) on 4 vCPUs (Intel Xeon).", "r²SCAN single point with band energies (14 atoms, 36 k-points, bands at 51 k-points): 5 s on 16 vCPUs (AMD EPYC).", "r²SCAN single point with band energies (14 atoms, 36 k-points, bands at 4 k-points): 13 s on 4 vCPUs (Intel Xeon).", "r²SCAN+SOC single point with band energies (14 atoms, 36 k-points, with a search for the band edges over many further k-points): 30 s on 16 vCPUs (Intel Xeon).", "Together these used 17 vCPU-minutes.", "Of these, the runs added for a study of the band edges with spin–orbit coupling (methods run: r²SCAN, r²SCAN+SOC) used 14 vCPU-minutes.", "A calculation may also rest on runs that weren't added for it."]}}